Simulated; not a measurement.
{"material": "amorphous Ge₅₀Si₁₁S₃₉", "nominal_atomic_percent": {"Ge": 50.0, "S": 39.0, "Si": 11.0}, "how_its_cells_were_made": "A learned potential (a NEP) cooled 6 melts of about 100 atoms (starting temperature 1200 K) at 0.7 K/ps, under 0.3 GPa, and another, PET-MAD, annealed them. VASP, in r²SCAN+rVV10 without spin, then relaxed each glass's atoms and volume at 0 K. The melts were cooled under a load, which was chosen to bring six trial glasses near their measured densities. So fast a quench leaves more disorder than a real glass has, and the composition may really crystallise or unmix.", "cells": 6, "density": {"method": "The volume that VASP's r²SCAN+rVV10 gave after the learned potential's quench.", "known_error": "It was about 4% under the measured density in 32 chalcogenide glasses and films.", "g_per_cm3": 3.57}, "thermal_conductivity": {"method": "Calculated by the harmonic theory of Allen and Feldman, in r²SCAN+rVV10 without spin, by our plane-wave PAW DFT code. That relaxed each cell's atoms again at its volume, to 0.003 eV/Å, and found its force constants by perturbation theory, at 300 eV and Γ. They were interpolated to 4×4×4 wavevectors, with the long-ranged forces of the Born charges. Those forces are left out in cells 2, 4 and 5, and the levels there are smeared by 0.05 eV. A mode's diffusivity sums its couplings to the others by the heat flux, and we gave that sum's delta function a Gaussian's standard deviation of 0.62 to 0.65 meV, which is four spacings of the lower half of the modes. The modes have Bose–Einstein statistics, and the structure is frozen at every temperature. Anharmonicity, the long free paths of sound waves, any electrons' heat and a film's interfaces are left out.", "known_error": "It usually reads low, and it failed its check on changes. For about 35 chalcogenide glasses and films at room temperature, it gave a median of about 0.75 of the measured value, and 0.6 to 1.15 for eight in ten. Most bulk selenides read about 0.7, as did Ge₂Sb₂Te₅, the best-measured film, while one laboratory's films and two Te-rich glasses mostly read high. It followed the changes among bulk Ge–Ga–Se glasses, but among like tellurides it did worse than assuming none. Other temperatures are unchecked, and many such glasses soften or crystallise below 600 K.", "numerical_tests": "In tests on about ten chalcogenide cells, another k-point moved the value at 300 K by up to 4%, and the recommended 500 eV by about 1% at most. Leaving out the Born charges' forces lowered it by 2 to 6%. VASP's force constants, with our own sum, gave 7% more in one cell. Twice the atoms moved GeSe₂'s by −1 ± 3%.", "at_300_k_w_per_m_k": 0.259, "its_standard_error_over_the_cells": 0.003, "by_cell_at_300_k_w_per_m_k": {"1": 0.263, "2": 0.261, "3": 0.245, "4": 0.256, "5": 0.265, "6": 0.264}, "thermal_diffusivity_at_300_k_mm2_per_s": 0.169, "by_temperature_w_per_m_k": {"100 K": 0.212, "150 K": 0.237, "200 K": 0.249, "250 K": 0.255, "300 K": 0.259, "400 K": 0.263, "500 K": 0.264, "600 K": 0.265}, "notes_on_the_results": {"cautions": ["Cell 2: Its response to a field was very uneven, or off by over 10% by the program's estimate, so it was run again without the field.", "Cell 4: Its response to a field was very uneven, or off by over 10% by the program's estimate, so it was run again without the field.", "Cell 5: Its response to a field was very uneven, or off by over 10% by the program's estimate, so it was run again without the field."]}}, "minimum_thermal_conductivity": {"method": "Cahill and Pohl's formula, for comparison, with the speeds of sound from Voigt's averages of VASP's r²SCAN+rVV10 elastic constants. For those a learned potential proposed how the ions follow a strain.", "known_error": "It reads high. For about 35 chalcogenides, the value at 300 K was a median 1.3 times the measured one, and 1.1 to 2.1 for eight in ten. Such cells' Young's moduli average about 14% under the measured ones, so the speeds are probably a little low.", "longitudinal_and_transverse_speeds_km_per_s": [3.73, 2.16], "at_300_k_w_per_m_k": 0.51, "at_high_temperature_w_per_m_k": 0.54}, "thermodynamics": {"method": "Our harmonic sums over the same r²SCAN+rVV10 modes of our DFT code, at constant volume.", "known_error": "They weren't checked against measurements. They leave out anharmonicity, expansion, the glass transition and the configurational entropy.", "heat_capacity_j_per_g_k": {"100 K": 0.256, "150 K": 0.334, "200 K": 0.381, "250 K": 0.41, "300 K": 0.428, "400 K": 0.449, "500 K": 0.46, "600 K": 0.466}, "vibrational_entropy_at_300_k_j_per_k_and_mole_of_atoms": 30.9, "zero_point_energy_mev_per_atom": 40.8}, "vibrations": {"method": "Our sums over the same harmonic r²SCAN+rVV10 modes and Allen–Feldman diffusivities of our DFT code, with the cells pooled. A participation ratio is 1 where all atoms share a mode's energy equally.", "known_error": "They weren't checked against measurements. In four cells of various glasses, VASP's wavenumbers agreed within about 5 cm⁻¹ (root mean square). So small a cell describes the lowest band poorly, and overstates a localised mode's participation ratio.", "columns": ["per cent of the modes", "their mean diffusivity in mm²/s", "per cent of the conductivity at 300 K", "their mean participation ratio at Γ", "per cent of the infrared intensity at Γ, by the Born charges of cells 1, 3 and 6"], "by_wavenumber_per_cm": {"0 to 50": [5.0, 0.581, 19.2, 0.4, 0.6], "50 to 100": [19.2, 0.306, 38.5, 0.46, 3.1], "100 to 150": [15.1, 0.207, 20.1, 0.4, 4.6], "150 to 200": [12.2, 0.14, 10.7, 0.4, 4.4], "200 to 250": [12.4, 0.085, 6.4, 0.3, 5.1], "250 to 300": [11.7, 0.044, 2.9, 0.18, 9.3], "300 to 350": [7.0, 0.025, 1.0, 0.09, 15.3], "350 to 400": [5.9, 0.015, 0.4, 0.07, 8.2], "400 to 450": [2.4, 0.004, 0.0, 0.05, 3.9], "450 to 500": [2.8, 0.017, 0.2, 0.06, 16.9], "500 to 550": [3.5, 0.02, 0.3, 0.06, 20.1], "550 to 600": [2.5, 0.01, 0.1, 0.05, 7.9], "600 to 650": [0.3, 0.001, 0.0, 0.04, 0.6]}}, "dielectric_response": {"method": "Perturbation theory in r²SCAN+rVV10 by our DFT code, on one shifted k-point, with the ions' part from the harmonic modes at Γ. One soft mode can dominate that part in a cell, so these are medians over cells 1, 3 and 6.", "known_error": "These weren't checked against measurements, and defect levels in a quenched cell's gap can inflate them. In 99 chalcogenide cells the electronic constant was a median 6% above that of a method in VASP, and the static one 9%. In cells 1, 3 and 6, the program warned that the k-points may be too few for this response.", "electronic_dielectric_constant": 11.6, "static_dielectric_constant": 15.4, "mean_born_charges_e": {"Ge": 0.83, "S": -1.82, "Si": 2.76}}, "run_times": ["r²SCAN+rVV10 relaxation, perturbation theory with a field and Allen–Feldman sums in our DFT code, 6 runs (100 atoms): 505 to 761 s each on 16 vCPUs (AMD EPYC).", "r²SCAN+rVV10 relaxation, perturbation theory and Allen–Feldman sums in our DFT code, 3 runs (100 atoms): 416 to 659 s each on 16 vCPUs (AMD EPYC)."]}